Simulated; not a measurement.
{"formula": "C15H16N2O2", "space_group": "P2_1", "property": "relaxed structure and formation energy", "method": {"name": "r²SCAN+rVV10", "program": "dft", "known_error": "On molecular and organic crystals with hydrogen in our tests, none with a Hubbard U, it put 14 formation energies 0.1 eV per atom below their measured enthalpies, and made volumes 5% too small, on average. Its competing phases and elements may have used any of our builds. Put on one zero, their energies agreed within 0.13 meV per atom in nine of ten, but about one magnetic run in fifty ended in another state."}, "notes": ["The hull is built from a list of measured and predicted phases of these elements, in the same method. Most of those were relaxed by a learned potential and then loosely by DFT, which in a few left the potential's cell as it was.", "The formation energy leaves out zero-point energy, which matters with so much hydrogen.", "The cohesive energy is relative to free atoms, and not to free molecules.", "An organic compound can lie far above the hull and still keep, since its bonds change only over high barriers.", "The groups are judged by their atoms' distances, and leave out bonds to metals.", "A label such as C1 counts that element's sites, in the structure's order.", "The formation energy is relative to graphite, H₂ molecules, O₂ molecules and N₂ molecules.", "Our list of phases has no other structure of this formula, so none was compared.", "In a crystal of molecules, the gap in r²SCAN+rVV10 was typically 35 to 45% narrower than by G₀W₀ in our tests."], "caution": "Some of these results are doubtful; see the notes after them.", "structure": {"cell": {"a": 6.064, "b": 9.021, "c": 11.177, "beta": 96.98}, "sites": [["C", "2a", 0.003, 0, 0.2922], ["C", "2a", 0.0087, 0.107, 0.2043], ["C", "2a", 0.033, 0.3181, 0.0173], ["C", "2a", 0.1804, 0.4006, 0.3912], ["C", "2a", 0.1872, 0.9092, 0.3231], ["C", "2a", 0.2032, 0.1207, 0.1471], ["C", "2a", 0.2076, 0.4998, 0.3005], ["C", "2a", 0.3213, 0.1871, 0.5209], ["C", "2a", 0.3461, 0.2955, 0.4272], ["C", "2a", 0.3691, 0.93, 0.2611], ["C", "2a", 0.3827, 0.1071, 0.8958], ["C", "2a", 0.4025, 0.4966, 0.2444], ["C", "2a", 0.4114, 0.2245, 0.9938], ["C", "2a", 0.4283, 0.8955, 0.7183], ["C", "2a", 0.4595, 0.795, 0.6283], ["H", "2a", -0.0229, 0.3805, 0.092], ["H", "2a", 0.0309, 0.4038, 0.4354], ["H", "2a", 0.1072, 0.7546, 0.0278], ["H", "2a", 0.135, 0.676, 0.821], ["H", "2a", 0.1452, 0.4861, 0.6636], ["H", "2a", 0.085, 0.3976, 0.9531], ["H", "2a", 0.0833, 0.5834, 0.2738], ["H", "2a", 0.1851, 0.8233, 0.3904], ["H", "2a", 0.2481, 0.1362, 0.8252], ["H", "2a", 0.274, 0.8959, 0.7575], ["H", "2a", 0.3464, 1.0009, 0.9362], ["H", "2a", 0.3301, 0.7147, 0.5996], ["H", "2a", 0.4592, 0.106, 0.5363], ["H", "2a", 0.4298, 0.3341, 0.9547], ["H", "2a", 0.4402, 0.6988, 0.9444], ["H", "2a", 0.5151, 0.86, 0.28], ["O", "2a", 0.1661, 0.1818, 0.5812], ["O", "2a", 0.4134, 0.5969, 0.1559], ["N", "2a", 0.2208, 0.2255, 0.0603], ["N", "2a", 0.3795, 0.0311, 0.1748]], "relaxed_in": "r²SCAN+rVV10", "before_relaxation": {"source": "a measured one from the Crystallography Open Database", "space_group": "P2_1", "cell": {"a": 6.199, "b": 9.416, "c": 11.714, "beta": 98.33}, "sites": [["C", "2a", 0.0183, 0, 0.2792], ["C", "2a", 0.0286, 0.0949, 0.1907], ["C", "2a", 0.0608, 0.2837, 0.0018], ["C", "2a", 0.1869, 0.3903, 0.3948], ["C", "2a", 0.1877, 0.9077, 0.3115], ["C", "2a", 0.2134, 0.095, 0.134], ["C", "2a", 0.2173, 0.4816, 0.3069], ["C", "2a", 0.3057, 0.1813, 0.5211], ["C", "2a", 0.3387, 0.2831, 0.4301], ["C", "2a", 0.3618, 0.9133, 0.2523], ["C", "2a", 0.39, 0.0663, 0.8891], ["C", "2a", 0.4029, 0.4693, 0.2518], ["C", "2a", 0.4231, 0.1762, 0.9834], ["C", "2a", 0.4419, 0.8652, 0.7124], ["C", "2a", 0.4764, 0.7741, 0.6244], ["H", "2a", 0.022, 0.3392, 0.0645], ["H", "2a", 0.0641, 0.3998, 0.4312], ["H", "2a", 0.0639, 0.7308, 0.0332], ["H", "2a", 0.0853, 0.658, 0.8312], ["H", "2a", 0.1034, 0.4985, 0.6829], ["H", "2a", 0.109, 0.3455, 0.9454], ["H", "2a", 0.1146, 0.5518, 0.2839], ["H", "2a", 0.1839, 0.8437, 0.3716], ["H", "2a", 0.2646, 0.0905, 0.833], ["H", "2a", 0.3169, 0.8573, 0.7473], ["H", "2a", 0.3651, 0.9737, 0.9212], ["H", "2a", 0.3729, 0.7046, 0.6008], ["H", "2a", 0.4108, 0.1109, 0.538], ["H", "2a", 0.4488, 0.2679, 0.9501], ["H", "2a", 0.4488, 0.6519, 0.9624], ["H", "2a", 0.4766, 0.8509, 0.2742], ["O", "2a", 0.1555, 0.1804, 0.5759], ["O", "2a", 0.4167, 0.5638, 0.1645], ["N", "2a", 0.2347, 0.1864, 0.0449], ["N", "2a", 0.3788, 0.0027, 0.1646]]}}, "values": {"formation_energy_eV_per_atom": -0.122, "energy_above_hull_meV_per_atom": 203, "cohesive_energy_eV_per_atom": 4.93, "band_gap_eV": 2.39, "gap_is_direct": false, "least_direct_gap_eV": 2.54, "density_g_per_cm3": 1.4, "volume_Å3_per_atom": 8.67, "magnetic_order": "none", "covalent_groups_of_non_metals_per_formula_unit": {"C15H16N2O2": 1}, "dimensions_of_bonding": 0, "is_polar": true, "nearest_neighbours_Å": {"C–H": 1.08, "C–O": 1.22, "C–N": 1.33, "C–C": 1.38}, "neighbours": {"C1, C2, C4, C5, C7, C14 and C15": "1 H at 1.08 to 1.09 Å and 2 C at 1.38 to 1.41 Å (C–C–C 117 to 121°)", "C3": "3 H (2 at 1.09 and 1 at 1.10 Å) and 1 N at 1.45 Å", "C6": "2 N at 1.35 and 1.37 Å and 1 C at 1.41 Å", "C8": "1 H at 1.11 Å, 1 O at 1.22 Å and 1 C at 1.45 Å (O–C–C 125°)", "C9": "3 C (2 at 1.40 and 1 at 1.45 Å)", "C10": "1 H at 1.09 Å, 1 N at 1.33 Å and 1 C at 1.39 Å (N–C–C 124°)", "C11": "2 H at 1.09 and 1.10 Å (110° apart), 1 O at 1.43 Å and 1 C at 1.52 Å (O–C–C 108°)", "C12": "1 O at 1.35 Å and 2 C at 1.40 Å", "C13": "2 H at 1.09 Å (109° apart), 1 N at 1.45 Å and 1 C at 1.52 Å (N–C–C 110°)", "H1, H2, H3, H4, H5, H6, H7, H8, H9, H10, H11, H12, H13, H14, H15 and H16": "1 C at 1.08 to 1.11 Å", "O1": "1 C at 1.22 Å", "O2": "2 C at 1.35 and 1.43 Å (117° apart)", "N1": "3 C (1 at 1.37 and 2 at 1.45 Å)", "N2": "2 C at 1.33 and 1.35 Å (118° apart)"}, "lowest_mixture_of_other_formulas": [{"formula": "NH3·H2O", "space_group": "Pbca", "share_of_atoms": 0.4, "formation_energy_eV_per_atom": -0.675}, {"formula": "C", "share_of_atoms": 0.386}, {"formula": "CH4", "space_group": "I-43m", "share_of_atoms": 0.214, "formation_energy_eV_per_atom": -0.258, "structure_is_from": "the Materials Project"}], "energy_above_that_mixture_meV_per_atom": 203}, "measured": ["Measured at 294 K: a = 6.199 Å, b = 9.416 Å, c = 11.714 Å and β = 98.33° (Hou et al., Acta Crystallographica E, 2007; COD 2216470). The relaxed volume is 10.3% smaller. In the measured cell, the relaxed fractional coordinates put every atom but H within 0.30 Å of its measured place, and every H within 0.50 Å. A measured place of H is often rough, above all where it was found with X-rays, which hardly see H and put it too near the atom that it is bonded to."], "notes_on_the_results": {"notes": ["DFT reaches this structure both by itself and after a learned potential has taken the relaxation's first steps. No distortion of lower symmetry was looked for, except any that an order of spins or orbitals brings, so the crystal may be unstable against one.", "The crystal's relaxation moved far from the starting structure.", "Its volume ends 10% smaller than in the measured structure from which it began. The calculation leaves out thermal and zero-point expansion.", "The strongest bonds, judged by their lengths, form separate C₁₅H₁₆O₂N₂ groups, and the shortest contact between those is H–H at 2.18 Å. Between atoms other than H it is C–O at 3.21 Å.", "No moments survive from a start with parallel spins.", "The band gap is indirect, from Γ to the zone-boundary point k = (0.5, 0, −0.5). The least direct gap lies at a point near k = (0.4, 0, 0.11). Here k is in the reciprocal axes of the conventional cell."]}, "run_times": {"relaxation_and_ground_state": ["The learned potential PET-MAD, first guess at the structure, which DFT may not use (70 atoms): 59 s on 4 vCPUs (AMD EPYC).", "r²SCAN+rVV10 single point, 2 runs (70 atoms, 16 k-points, spin-polarised): 16 to 36 s each on 16 vCPUs (Intel Xeon).", "r²SCAN+rVV10 relaxation, 3 runs (70 atoms): from 49 s (12 k-points, 12 steps) to 52 s (72 k-points, 2 steps) on 16 vCPUs (Intel Xeon), summing to 2.5 min.", "r²SCAN+rVV10 single point with band energies, 3 runs (70 atoms, 16 k-points): from 16 s (bands at 10 k-points) to 28 s (bands at 30 k-points) on 16 vCPUs, summing to 68 s.", "Together these used 77 vCPU-minutes."]}}